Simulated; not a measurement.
{"formula": "IrPdZnGa", "space_group": "F-43m", "property": "orbital make-up of the electronic states", "method": {"name": "r²SCAN, with Löwdin's projections of the states", "program": "our DFT code", "known_error": "In our tests on 61 crystals, our DFT code and VASP agreed within 0.05 eV on a centre and 1 point on a share nine times in ten, but another choice of orbitals often changes a share by 10 to 60% of itself, and typically moves a centre by 0.1 eV, or by 0.3 for an early metal's d and 0.7 for a metal's p."}, "notes": ["Our DFT code projects the states on free atoms' orbitals, made orthogonal by Löwdin's method, and our own script averages over energy, so counts and shares are approximate.", "A shell's centre is the mean energy of the middle 80% of its filled states, over all its element's atoms, and its marks are the means around their 10% and 90% points. Its count includes its share of the bonds, so a formally empty shell has one too.", "In our tests against measurement (in arXiv:1505.05245 and arXiv:2007.11150), r²SCAN put the d states of Zn and Cd 1.6 to 3.2 eV too high.", "Energies are from the Fermi level, and states are counted down to −12 eV, or −17 for Zn 3d, Ga 4s and Ga 4p. A shell may have gaps between its marks, so its centre is a mean and needn't be a level. Weight in a distant band can pull a mark far out, and the centre too.", "Densities of states are of both spins, and are converged to about 5%, except beside narrow peaks and in dips. Those at the Fermi level are averaged over about 0.1 eV, so beside a steep edge they take in its tail.", "The rest of the states lies in shells that aren't named, such as most elements' outer s, or in no orbital, as between the atoms. Most metals' empty p shells aren't projected on, so their neighbours' counts and shares take in part of that weight.", "These states are calculated without spin–orbit coupling, which would split Ir 5d."], "values": {"filled_shells": {"Ir 5d": {"electrons_per_atom": 8.3, "centre_eV": -2.93, "lower_mark_eV": -5.8, "upper_mark_eV": -1.4}, "Pd 4d": {"electrons_per_atom": 9.4, "centre_eV": -3.85, "lower_mark_eV": -6.1, "upper_mark_eV": -2.0}, "Zn 3d": {"electrons_per_atom": 10.0, "centre_eV": -7.73, "lower_mark_eV": -8.0, "upper_mark_eV": -6.6}, "Ga 4s": {"electrons_per_atom": 1.2, "centre_eV": -7.97, "lower_mark_eV": -10.0, "upper_mark_eV": -3.4}, "Ga 4p": {"electrons_per_atom": 2.5, "centre_eV": -4.71, "lower_mark_eV": -8.0, "upper_mark_eV": -1.5}}, "states_at_the_fermi_level_per_eV_per_atom": 0.39, "mean_states_per_eV_per_atom_in_ranges_from_the_fermi_level": {"−1.5 to 0 eV": 0.3, "−0.3 to 0 eV": 0.33, "0 to 0.3 eV": 0.4, "0 to 1.5 eV": 0.37}, "shares_at_the_fermi_level_percent": {"Ir 5d": 36, "Pd 4d": 23, "Ga 4p": 19, "Ga 4s": 3, "Zn 3d": 1, "the rest": 19}, "states_at_the_fermi_level_per_eV_per_atom_of_its_element": {"Ir 5d": 0.56, "Pd 4d": 0.36, "Zn 3d": 0.01, "Ga 4s": 0.043, "Ga 4p": 0.3}}, "structure": {"cell": {"a": 6.055}, "sites": [["Ir", "4a", 0, 0, 0], ["Pd", "4b", 0.5, 0.5, 0.5], ["Zn", "4c", 0.25, 0.25, 0.25], ["Ga", "4d", 0.75, 0.75, 0.75]], "relaxed_in": "r²SCAN", "starting_structure": "a calculated one from the Alexandria database"}, "ground_state": {"method": "r²SCAN", "program": "our DFT code", "energy_above_hull_meV_per_atom": 42, "magnetic_order": "none"}, "notes_on_the_results": {"notes": ["Within 1.5 eV of the Fermi level the density of states, per eV and atom and averaged over about 0.1 eV, is highest (0.50) at the lower end of that range. Within 1.5 eV of the Fermi level it is lowest (0.16) at −0.50 eV."]}, "run_times": {"this_property": ["Our DFT code, r²SCAN single point with density of states (4 atoms, 10×10×10 k-mesh, 19×19×19 k-mesh for the density of states): 35 s on 4 vCPUs (Intel Xeon)."]}}